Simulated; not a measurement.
{"series": "Wet etching by HF, with 3 further water molecules: MCl₂(H₂O)–OM(OH)₂(H₂O)", "what_changes": "the element M", "about": "These values are gathered from the members' own records, and the series may have further members that aren't given here. A pair of members is compared in the methods that have both. The methods disagree on it if two put it in opposite orders, each by more than any stated margin, and it's otherwise too close to tell if one is within that margin. Signs are counted likewise. A percentage is null where the mean size is within the margin. Agreement between methods doesn't show that they're right.", "quantities": [{"quantity": "the free-energy barrier at 25 °C, in kJ/mol, as the largest rise from the separate reactants, their complex or an intermediate", "methods_and_checks": ["Each cluster is a free molecule, whose name gives the bond that breaks after a dash, or as atoms 1 and 2 of its SMILES, and one step's rate isn't a film's etch rate. The functionals' values are def2-TZVPD single points by PySCF 2.15.1, in SMD water unless another continuum is named, on B3LYP-D4's structures, which a learned potential proposed, and with B3LYP-D4's vibrations. Any CCSD(T) is Psi4 1.11's DLPNO, with MP2's correction to the basis limit and ωB97M-V's solvation. The separate reactants are the cluster alone, and the etchant with its waters, each at 1 mol/L but for water, which is pure. Every method's barrier is along the path whose top is the lowest found by ωB97M-V, though it may start from a minimum beside that path, and every method's highest free energy is on that same path, which needn't be the lowest by the other methods. These calculations missed their check against measurements. ωB97M-V's barriers are 13 kJ/mol (17%) off on average for molecules in water, and order 49 of 53 clearly different pairs rightly, but its differences are about as far off as the measured ones are large. Against films' etch rates it's 27 kJ/mol (30%) off for Si, Ge and their compounds, and 44 (54%) too low for metals' oxides. It orders only 24 of 35 clear pairs of films rightly, and wrongly makes nitride faster than silica in dilute HF, and Ge slower than Si in H₂O₂.", "A metal starts with at most four neighbours here, fewer than it has in many solids, and so may react far more easily than its film. Its levels include its uptake of water, which is taken to be fast, so they aren't like for like with a nonmetal's. It can take up only the case's own few waters, which it shares with any second metal, so it may still have too few."], "members": [{"member": "AlCl₂(H₂O)–OAl(OH)₂(H₂O)", "note": "Binding first. The cluster's form has OH(Al) and OH(Al)(Al) in place of the named form's O(Al)(Al) and OH₂(Al), since none was found that is clearly lower by ωB97M-V.", "ωB97M-V": 37.9, "PBE0-D3(BJ)": 47.8, "r²SCAN-D4": 38.9, "LC-ωPBE-D3(BJ)": 40.8, "ωB97M-V in C-PCM": 53.8}, {"member": "GaCl₂(H₂O)–OGa(OH)₂(H₂O)", "note": "Binding first. The cluster's form has OH(Ga) and OH(Ga)(Ga) in place of the named form's O(Ga)(Ga) and OH₂(Ga), since none was found that is clearly lower by ωB97M-V.", "ωB97M-V": 21.8, "PBE0-D3(BJ)": 36.4, "r²SCAN-D4": 24.9, "LC-ωPBE-D3(BJ)": 32.3, "ωB97M-V in C-PCM": 16.7}, {"member": "InCl₂(H₂O)–OIn(OH)₂(H₂O)", "note": "Binding first. The cluster's form has OH(In) and OH(In)(In) in place of the named form's O(In)(In) and OH₂(In), since none was found that is clearly lower by ωB97M-V.", "ωB97M-V": 36.7, "PBE0-D3(BJ)": 28.7, "r²SCAN-D4": 31.8, "LC-ωPBE-D3(BJ)": 33.2, "ωB97M-V in C-PCM": 39.9}, {"member": "ScCl₂(H₂O)–OSc(OH)₂(H₂O)", "note": "Binding first. The cluster's form has OH(Sc) and OH(Sc)(Sc) in place of the named form's O(Sc)(Sc) and OH₂(Sc), since none was found that is clearly lower by ωB97M-V.", "ωB97M-V": 57.2, "PBE0-D3(BJ)": 48.5, "r²SCAN-D4": 48.3, "LC-ωPBE-D3(BJ)": 55.3, "ωB97M-V in C-PCM": 64.3}, {"member": "YCl₂(H₂O)–OY(OH)₂(H₂O)", "note": "Binding first. The cluster's form has OH(Y) and OH(Y)(Y) in place of the named form's O(Y)(Y) and OH₂(Y), since none was found that is clearly lower by ωB97M-V. Its record lists a doubt.", "ωB97M-V": 54.7, "PBE0-D3(BJ)": 42.4, "r²SCAN-D4": 43.6, "LC-ωPBE-D3(BJ)": 49.8, "ωB97M-V in C-PCM": 60.9}], "agreement": {"margin": 4.0, "all methods": {"on_each_member's_sign": {"agree": 5, "disagree": 0}, "on_each_pair's_order": {"agree": 5, "disagree": 2, "too_close_to_tell": 3}}, "PBE0-D3(BJ) against ωB97M-V": {"on_each_member's_sign": {"agree": 5, "disagree": 0}, "on_each_pair's_order": {"agree": 5, "disagree": 2, "too_close_to_tell": 3}, "mean_difference": -0.9, "mean_absolute_difference_as_percent_of_the_mean_size": 25.7, "mean_absolute_difference_in_changes_between_members_as_percent_of_their_mean_size": 81.5}, "r²SCAN-D4 against ωB97M-V": {"on_each_member's_sign": {"agree": 5, "disagree": 0}, "on_each_pair's_order": {"agree": 8, "disagree": 0, "too_close_to_tell": 2}, "mean_difference": -4.16, "mean_absolute_difference_as_percent_of_the_mean_size": 13.9, "mean_absolute_difference_in_changes_between_members_as_percent_of_their_mean_size": 43.1}, "LC-ωPBE-D3(BJ) against ωB97M-V": {"on_each_member's_sign": {"agree": 5, "disagree": 0}, "on_each_pair's_order": {"agree": 7, "disagree": 0, "too_close_to_tell": 3}, "mean_difference": 0.62, "mean_absolute_difference_as_percent_of_the_mean_size": 11.4, "mean_absolute_difference_in_changes_between_members_as_percent_of_their_mean_size": 41.9}, "ωB97M-V in C-PCM against ωB97M-V": {"on_each_member's_sign": {"agree": 5, "disagree": 0}, "on_each_pair's_order": {"agree": 8, "disagree": 0, "too_close_to_tell": 2}, "mean_difference": 5.46, "mean_absolute_difference_as_percent_of_the_mean_size": 18.0, "mean_absolute_difference_in_changes_between_members_as_percent_of_their_mean_size": 51.7}}}, {"quantity": "the path's highest free energy above the separate reactants at 25 °C, in kJ/mol", "methods_and_checks": ["Each cluster is a free molecule, whose name gives the bond that breaks after a dash, or as atoms 1 and 2 of its SMILES, and one step's rate isn't a film's etch rate. The functionals' values are def2-TZVPD single points by PySCF 2.15.1, in SMD water unless another continuum is named, on B3LYP-D4's structures, which a learned potential proposed, and with B3LYP-D4's vibrations. Any CCSD(T) is Psi4 1.11's DLPNO, with MP2's correction to the basis limit and ωB97M-V's solvation. The separate reactants are the cluster alone, and the etchant with its waters, each at 1 mol/L but for water, which is pure. Every method's barrier is along the path whose top is the lowest found by ωB97M-V, though it may start from a minimum beside that path, and every method's highest free energy is on that same path, which needn't be the lowest by the other methods. These calculations missed their check against measurements. ωB97M-V's barriers are 13 kJ/mol (17%) off on average for molecules in water, and order 49 of 53 clearly different pairs rightly, but its differences are about as far off as the measured ones are large. Against films' etch rates it's 27 kJ/mol (30%) off for Si, Ge and their compounds, and 44 (54%) too low for metals' oxides. It orders only 24 of 35 clear pairs of films rightly, and wrongly makes nitride faster than silica in dilute HF, and Ge slower than Si in H₂O₂.", "A metal starts with at most four neighbours here, fewer than it has in many solids, and so may react far more easily than its film. Its levels include its uptake of water, which is taken to be fast, so they aren't like for like with a nonmetal's. It can take up only the case's own few waters, which it shares with any second metal, so it may still have too few."], "members": [{"member": "AlCl₂(H₂O)–OAl(OH)₂(H₂O)", "ωB97M-V": -3.2, "PBE0-D3(BJ)": 13.7, "r²SCAN-D4": -4.6, "LC-ωPBE-D3(BJ)": 2.6, "ωB97M-V in C-PCM": -7.3}, {"member": "GaCl₂(H₂O)–OGa(OH)₂(H₂O)", "ωB97M-V": 5.6, "PBE0-D3(BJ)": 25.7, "r²SCAN-D4": 0.4, "LC-ωPBE-D3(BJ)": 20.0, "ωB97M-V in C-PCM": 1.9}, {"member": "InCl₂(H₂O)–OIn(OH)₂(H₂O)", "ωB97M-V": -39.8, "PBE0-D3(BJ)": -12.5, "r²SCAN-D4": -47.2, "LC-ωPBE-D3(BJ)": -22.7, "ωB97M-V in C-PCM": -65.6}, {"member": "ScCl₂(H₂O)–OSc(OH)₂(H₂O)", "ωB97M-V": -79.9, "PBE0-D3(BJ)": -52.7, "r²SCAN-D4": -73.0, "LC-ωPBE-D3(BJ)": -68.3, "ωB97M-V in C-PCM": -110.6}, {"member": "YCl₂(H₂O)–OY(OH)₂(H₂O)", "ωB97M-V": -95.9, "PBE0-D3(BJ)": -70.8, "r²SCAN-D4": -90.1, "LC-ωPBE-D3(BJ)": -86.4, "ωB97M-V in C-PCM": -141.6}], "agreement": {"margin": 4.0, "all methods": {"on_each_member's_sign": {"agree": 3, "disagree": 1, "too_close_to_tell": 1}, "on_each_pair's_order": {"agree": 10, "disagree": 0}}, "PBE0-D3(BJ) against ωB97M-V": {"on_each_member's_sign": {"agree": 4, "disagree": 0, "too_close_to_tell": 1}, "on_each_pair's_order": {"agree": 10, "disagree": 0}, "mean_difference": 23.3, "mean_absolute_difference_as_percent_of_the_mean_size": 52.0, "mean_absolute_difference_in_changes_between_members_as_percent_of_their_mean_size": 10.0}, "r²SCAN-D4 against ωB97M-V": {"on_each_member's_sign": {"agree": 3, "disagree": 0, "too_close_to_tell": 2}, "on_each_pair's_order": {"agree": 10, "disagree": 0}, "mean_difference": -0.26, "mean_absolute_difference_as_percent_of_the_mean_size": 11.9, "mean_absolute_difference_in_changes_between_members_as_percent_of_their_mean_size": 14.2}, "LC-ωPBE-D3(BJ) against ωB97M-V": {"on_each_member's_sign": {"agree": 4, "disagree": 0, "too_close_to_tell": 1}, "on_each_pair's_order": {"agree": 10, "disagree": 0}, "mean_difference": 11.7, "mean_absolute_difference_as_percent_of_the_mean_size": 26.0, "mean_absolute_difference_in_changes_between_members_as_percent_of_their_mean_size": 9.8}, "ωB97M-V in C-PCM against ωB97M-V": {"on_each_member's_sign": {"agree": 3, "disagree": 0, "too_close_to_tell": 2}, "on_each_pair's_order": {"agree": 10, "disagree": 0}, "mean_difference": -22.0, "mean_absolute_difference_as_percent_of_the_mean_size": 49.0, "mean_absolute_difference_in_changes_between_members_as_percent_of_their_mean_size": 39.5}}}, {"quantity": "the free energy of the whole reaction with the neutral reagent, between separate molecules with no explicit water at 25 °C, in kJ/mol", "methods_and_checks": ["Each cluster is a free molecule, whose name gives the bond that breaks after a dash, or as atoms 1 and 2 of its SMILES, and one step's rate isn't a film's etch rate. The functionals' values are def2-TZVPD single points by PySCF 2.15.1, in SMD water unless another continuum is named, on B3LYP-D4's structures, which a learned potential proposed, and with B3LYP-D4's vibrations. Any CCSD(T) is Psi4 1.11's DLPNO, with MP2's correction to the basis limit and ωB97M-V's solvation. The separate reactants are the cluster alone, and the etchant with its waters, each at 1 mol/L but for water, which is pure.", "Against eight measured equilibria, ωB97M-V's net reactions are 28 kJ/mol (109%) too favourable for the four in which HF replaces a borate's OH, and 6 (47%) off on average for the rest.", "Against the NBS tables (Wagman et al., J. Phys. Chem. Ref. Data 11, Suppl. 2, 1982), ωB97M-V in SMD hydrates a lone HF 14 kJ/mol (43%) too weakly, and a water 4 kJ/mol (16%) too strongly, which by itself makes the side with HF too high."], "members": [{"member": "AlCl₂(H₂O)–OAl(OH)₂(H₂O)", "note": "The form of [OH][Al]([OH])(<-[OH2])[O][Al](<-[OH2])([Cl])[Cl] that is used has OH(Al) and OH(Al)(Al) in place of the named form's O(Al)(Al) and OH₂(Al), since none was found that is clearly lower by ωB97M-V.", "ωB97M-V": -13.4, "PBE0-D3(BJ)": -5.7, "r²SCAN-D4": -10.2, "LC-ωPBE-D3(BJ)": -9.0, "CCSD(T)": -15.3, "ωB97M-V in C-PCM": -0.4}, {"member": "GaCl₂(H₂O)–OGa(OH)₂(H₂O)", "note": "The form of [OH][Ga]([OH])(<-[OH2])[O][Ga](<-[OH2])([Cl])[Cl] that is used has OH(Ga) and OH(Ga)(Ga) in place of the named form's O(Ga)(Ga) and OH₂(Ga), since none was found that is clearly lower by ωB97M-V.", "ωB97M-V": 4.3, "PBE0-D3(BJ)": 11.5, "r²SCAN-D4": 7.7, "LC-ωPBE-D3(BJ)": 8.0, "CCSD(T)": 5.3, "ωB97M-V in C-PCM": 15.6}, {"member": "InCl₂(H₂O)–OIn(OH)₂(H₂O)", "note": "The form of [OH][In]([OH])(<-[OH2])[O][In](<-[OH2])([Cl])[Cl] that is used has OH(In) and OH(In)(In) in place of the named form's O(In)(In) and OH₂(In), since none was found that is clearly lower by ωB97M-V.", "ωB97M-V": 5.3, "PBE0-D3(BJ)": 12.0, "r²SCAN-D4": 8.1, "LC-ωPBE-D3(BJ)": 8.1, "CCSD(T)": 8.6, "ωB97M-V in C-PCM": 13.4}, {"member": "ScCl₂(H₂O)–OSc(OH)₂(H₂O)", "note": "The form of [OH][Sc]([OH])(<-[OH2])[O][Sc](<-[OH2])([Cl])[Cl] that is used has OH(Sc) and OH(Sc)(Sc) in place of the named form's O(Sc)(Sc) and OH₂(Sc), since none was found that is clearly lower by ωB97M-V.", "ωB97M-V": -19.4, "PBE0-D3(BJ)": -13.2, "r²SCAN-D4": -19.2, "LC-ωPBE-D3(BJ)": -18.1, "CCSD(T)": -15.2, "ωB97M-V in C-PCM": -9.8}, {"member": "YCl₂(H₂O)–OY(OH)₂(H₂O)", "note": "The form of [OH][Y]([OH])(<-[OH2])[O][Y](<-[OH2])([Cl])[Cl] that is used has OH(Y) and OH(Y)(Y) in place of the named form's O(Y)(Y) and OH₂(Y), since none was found that is clearly lower by ωB97M-V.", "ωB97M-V": -24.8, "PBE0-D3(BJ)": -18.1, "r²SCAN-D4": -23.4, "LC-ωPBE-D3(BJ)": -24.2, "CCSD(T)": -22.3, "ωB97M-V in C-PCM": -10.0}], "agreement": {"margin": 4.0, "all methods": {"on_each_member's_sign": {"agree": 4, "disagree": 0, "too_close_to_tell": 1}, "on_each_pair's_order": {"agree": 7, "disagree": 0, "too_close_to_tell": 3}}, "PBE0-D3(BJ) against ωB97M-V": {"on_each_member's_sign": {"agree": 5, "disagree": 0}, "on_each_pair's_order": {"agree": 9, "disagree": 0, "too_close_to_tell": 1}, "mean_difference": 6.9, "mean_absolute_difference_as_percent_of_the_mean_size": 51.3, "mean_absolute_difference_in_changes_between_members_as_percent_of_their_mean_size": 4.2}, "r²SCAN-D4 against ωB97M-V": {"on_each_member's_sign": {"agree": 5, "disagree": 0}, "on_each_pair's_order": {"agree": 9, "disagree": 0, "too_close_to_tell": 1}, "mean_difference": 2.2, "mean_absolute_difference_as_percent_of_the_mean_size": 16.4, "mean_absolute_difference_in_changes_between_members_as_percent_of_their_mean_size": 9.8}, "LC-ωPBE-D3(BJ) against ωB97M-V": {"on_each_member's_sign": {"agree": 5, "disagree": 0}, "on_each_pair's_order": {"agree": 9, "disagree": 0, "too_close_to_tell": 1}, "mean_difference": 2.56, "mean_absolute_difference_as_percent_of_the_mean_size": 19.0, "mean_absolute_difference_in_changes_between_members_as_percent_of_their_mean_size": 11.9}, "CCSD(T) against ωB97M-V": {"on_each_member's_sign": {"agree": 5, "disagree": 0}, "on_each_pair's_order": {"agree": 8, "disagree": 0, "too_close_to_tell": 2}, "mean_difference": 1.82, "mean_absolute_difference_as_percent_of_the_mean_size": 19.2, "mean_absolute_difference_in_changes_between_members_as_percent_of_their_mean_size": 17.3}, "ωB97M-V in C-PCM against ωB97M-V": {"on_each_member's_sign": {"agree": 4, "disagree": 0, "too_close_to_tell": 1}, "on_each_pair's_order": {"agree": 8, "disagree": 0, "too_close_to_tell": 2}, "mean_difference": 11.4, "mean_absolute_difference_as_percent_of_the_mean_size": 84.5, "mean_absolute_difference_in_changes_between_members_as_percent_of_their_mean_size": 20.0}}}]}